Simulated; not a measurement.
{"formula": "CuScSb2S5", "space_group": "Cmc2_1", "property": "spin–orbit splittings at the band edges", "method": {"name": "r²SCAN with spin–orbit coupling", "program": "dft", "known_error": "In our tests on 11 semiconductors with no atom heavier than tellurium, r²SCAN's split-off energies were typically 5% under the measured ones (in Carrier and Wei, arXiv:cond-mat/0403409), while its gaps are usually too narrow, and its spin splittings have had only one test against measurement (Sakano et al., arXiv:1205.3005)."}, "notes": ["The bands, and so the gap, were made self-consistent with spin–orbit coupling, with no atom moved.", "The remaining notes are on the crystal's structure and ground state.", "r²SCAN+rVV10 puts Cu's and Ag's filled d levels too high, so such a compound's gap is typically 0.6 to 1.1 eV too narrow, and can close."], "structure": {"cell": {"a": 3.777, "b": 17.925, "c": 11.718}, "sites": [["Cu", "4a", 0, 0.0737, 0], ["Sc", "4a", 0, 0.2997, 0.4495], ["Sb", "4a", 0, 0.3491, 0.7845], ["Sb", "4a", 0, 0.4123, 0.1866], ["S", "4a", 0, 0.0058, 0.163], ["S", "4a", 0, 0.1524, 0.4346], ["S", "4a", 0, 0.189, 0.0922], ["S", "4a", 0, 0.2115, 0.795], ["S", "4a", 0, 0.4412, 0.395]], "relaxed_in": "r²SCAN+rVV10", "starting_structure": "a calculated one from the Alexandria database"}, "values": {"r²SCAN_gap_without_the_coupling_eV": 0.99, "r²SCAN_gap_with_the_coupling_eV": 0.96, "valence_top_at": "Γ", "conduction_bottom_at": "Γ", "valence_spin_splitting_meV": 0, "valence_spin_splitting_coefficient_α_eV_Å": 0.11, "conduction_spin_splitting_meV": 0, "conduction_spin_splitting_coefficient_α_eV_Å": 0.23}, "ground_state": {"method": "r²SCAN+rVV10", "program": "dft", "energy_above_hull_meV_per_atom": 16, "magnetic_order": "none"}, "notes_on_the_results": {"notes": ["Without the coupling, neither edge is a threefold level that lies clear of the other bands, so no split-off energy is given.", "Spins at the valence edge: the band's two branches lie within 1 meV of each other. Near Γ they part by 2αk, with a linear coefficient α of 0.11 eV Å along [1 0 0] and next to nothing across it. The spins keep mostly to one axis, along [0 1 0]. Their component along it makes up 100% of their squared length, with each direction of k weighted by its splitting squared. Rashba's pattern makes up 57% of the spins' squared length, with the same weights.", "Spins at the conduction edge: the band's two branches lie within 1 meV of each other. Near Γ they part by 2αk, with a linear coefficient α of 0.23 eV Å along [1 0 0], 0.18 along [0 1 0], and next to nothing at right angles to both. The spins circle round the point at right angles to k, in Rashba's pattern. Their component along any one axis makes up at most 62% of their squared length, with each direction of k weighted by its splitting squared. Rashba's pattern makes up 99% of the spins' squared length, with the same weights."]}, "run_times": {"this_property": ["r²SCAN single point, 2 runs (18 atoms): 16 s (24 k-points) and 47 s (120 k-points) on 4 vCPUs (AMD EPYC).", "r²SCAN single point with band energies, 2 runs (18 atoms, 81 k-points): 16 s (bands at 16 k-points) and 26 s (bands at 86 k-points) on 16 vCPUs (AMD EPYC).", "r²SCAN+SOC single point with band energies (18 atoms, 40 k-points, with a search for the band edges over many further k-points): 1.8 min on 16 vCPUs (AMD EPYC).", "Together these used 44 vCPU-minutes."]}}